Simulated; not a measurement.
{"formula": "TlH5P2O8", "space_group": "C2/c", "property": "Seebeck coefficient against doping and temperature", "of": {"carriers": "electrons"}, "method": {"name": "Boltzmann equation at a constant relaxation time, on HSE06's bands with spin–orbit coupling", "program": "The DFT code and BoltzTraP2 26.3.1", "known_error": "In our only tests with gaps over 1 eV in r²SCAN, on three oxides and TiCoSb, whose gaps reach 2.2 eV, it fell short of all 14 measured coefficients, typically by a third. Our tests had bands that were fitted to HSE06's levels at fewer k-points. Our checks add no k-points between the lines that a note describes, so a value can occasionally be off by several times what they show, above all where many bands cross near an edge, as in a supercell."}, "notes": ["Each mass is that of one parabolic band with as many electrons and the same conductivity or Seebeck coefficient.", "The values without an axis are for grains of all orientations side by side. In so low a symmetry the axes are the conductivity's principal ones, which are found anew at each doping and temperature.", "While one sign of carrier conducts, the coefficient depends on how the relaxation time changes with energy, and not on its length. The second set of values has scattering in proportion to the density of states, which in doped crystals missed measurements by more, nearly always falling short, and sometimes had the wrong sign.", "The highest power factor is sought among the dopings of 10¹⁷ to 10²¹ per cm³ that give the coefficient the carriers' own sign, and leave the Fermi level within 0.5 eV of the gap.", "Doping only moves the Fermi level in the static crystal's bands, which is crude at 10²¹ per cm³. Phonon drag and polarons are left out, and whether the crystal can be so doped or so heated isn't calculated.", "The remaining notes are on the crystal's structure and ground state.", "The gap in r²SCAN is typically 20 to 30% too narrow, by our tests.", "With spin–orbit coupling a gap in r²SCAN is usually too narrow, so it needn't be nearer the real one than the gap without."], "values": {"net_doping_per_cm3": [1e+18, 1e+19, 1e+20, 1e+21], "seebeck_coefficient_microvolt_per_K": {"300 K": [-611, -415, -231, -91], "600 K": [-718, -520, -323, -136], "900 K": [-754, -556, -358, -160]}, "seebeck_coefficient_with_scattering_by_density_of_states_microvolt_per_K": {"300 K": [-520, -323, -135, -5], "600 K": [-636, -438, -242, -66], "900 K": [-697, -499, -301, -112]}, "seebeck_coefficient_by_axis_microvolt_per_K": {"best conducting": {"300 K": [-631, -435, -251, -104], "600 K": [-728, -530, -333, -140], "900 K": [-756, -558, -359, -158]}, "second": {"300 K": [-583, -386, -199, -54], "600 K": [-699, -501, -306, -131], "900 K": [-754, -556, -359, -170]}, "third": {"300 K": [-572, -375, -186, -32], "600 K": [-683, -485, -290, -116], "900 K": [-743, -545, -348, -161]}}, "conductivity_over_relaxation_time_1e18_per_ohm_m_s": {"300 K": [0.011, 0.11, 1.0, 6.3], "600 K": [0.0056, 0.056, 0.54, 4.2], "900 K": [0.0036, 0.036, 0.35, 2.9]}, "conductivity_over_relaxation_time_by_axis_1e18_per_ohm_m_s": {"best conducting": {"300 K": [0.021, 0.2, 1.9, 15], "600 K": [0.012, 0.12, 1.2, 9.6], "900 K": [0.0079, 0.079, 0.78, 6.6]}, "second": {"300 K": [0.0068, 0.067, 0.59, 2.7], "600 K": [0.0028, 0.028, 0.27, 1.8], "900 K": [0.0017, 0.017, 0.17, 1.4]}, "third": {"300 K": [0.0054, 0.054, 0.46, 1.7], "600 K": [0.002, 0.02, 0.19, 1.2], "900 K": [0.0011, 0.011, 0.11, 0.86]}}, "fermi_level_above_the_conduction_band_bottom_eV": {"300 K": [-0.12, -0.06, 0.01, 0.09], "600 K": [-0.32, -0.2, -0.08, 0.06], "900 K": [-0.54, -0.37, -0.19, 0.01]}, "conductivity_mass_in_electron_masses": {"300 K": [2.6, 2.6, 2.8, 4.4], "600 K": [5.0, 5.0, 5.2, 6.7], "900 K": [7.8, 7.8, 8.0, 9.6]}, "seebeck_mass_in_electron_masses": {"300 K": [2.5, 2.5, 2.7, 3.2], "600 K": [2.8, 2.8, 2.8, 2.7], "900 K": [2.5, 2.5, 2.5, 2.2]}, "highest_power_factor_over_relaxation_time_1e10_W_per_m_K2_s": {"300 K": 6.6, "600 K": 8.8, "900 K": 7.9}, "doping_at_that_power_factor_per_cm3": {"300 K": 4e+20, "600 K": 5e+20, "900 K": 7e+20}, "seebeck_coefficient_at_that_power_factor_microvolt_per_K": {"300 K": -145, "600 K": -188, "900 K": -196}, "gap_of_these_bands_eV": 6.23}, "structure": {"cell": {"a": 10.198, "b": 7.78, "c": 9.594, "beta": 102.09}, "sites": [["Tl", "4a", 0, 0, 0], ["H", "4e", 0, 0.3015, 0.25], ["H", "8f", 0.1598, 0.4578, 0.4806], ["H", "8f", 0.1812, 0.268, 0.8228], ["P", "8f", 0.1831, 0.4434, 0.1965], ["O", "8f", 0.0801, 0.2979, 0.1752], ["O", "8f", 0.1516, 0.4164, 0.5773], ["O", "8f", 0.1787, 0.1371, 0.8173], ["O", "8f", 0.1922, 0.4631, 0.8364]], "relaxed_in": "r²SCAN", "starting_structure": "a measured one from the Crystallography Open Database"}, "ground_state": {"method": "r²SCAN", "program": "dft", "energy_above_hull_meV_per_atom": 0, "magnetic_order": "none"}, "notes_on_the_results": {"notes": ["HSE06's levels were calculated at every k-point. A rough fit to them, from r²SCAN's bands, served only to choose the first of those k-points.", "The bands have a gap of 6.23 eV, against a gap of 5.32 eV in r²SCAN with spin–orbit coupling.", "Within 0.3 eV of their bottom, the conduction bands have minima at Γ (one valley) and at the zone-boundary point k = (1, 0, 0) (one valley, 0.17 eV higher). Here k is in the reciprocal axes of the conventional cell. Valleys with a barrier of under 15 meV between them count as one. Where two bands cross, the interpolation can make the crossing look like a valley.", "The sums count the calculated bands' states within 1.2 eV of the band edges, with BoltzTraP2's limit on the Fermi function's argument (fd._FD_XMAX) set to 60. For the second set, our script finds the mean squared velocity at each energy in bins of 0.005 meV, on up to eight randomly shifted k-meshes.", "BoltzTraP2 interpolated the bands from 265 k-points that symmetry leaves distinct, and misses further points near the edges by about 1 meV. The crystal's lattice planes lie up to 9.4 Å apart, so each k-point near a band edge was put on a line of 12 across the zone, at right angles to those planes. As a check, the sums were repeated with lines of half as many, and with a Fourier series that is smoother from one line to the next, each time with other random shifts. That changes the given tables of Seebeck coefficients and conductivities by 1% or less, with a coefficient's size taken as at least 86 μV/K and at most 500."]}, "run_times": {"this_property": ["r²SCAN+SOC single point with band energies, 4 runs (32 atoms, 30 k-points): from 18 s (bands at 7 k-points) to 38 s (bands at 40 k-points) on 16 vCPUs (AMD EPYC), summing to 1.8 min.", "Gaussian-process model of a hybrid's correction to the bands, 4 runs: 1 to 2 s each on 4 vCPUs (Intel Xeon), summing to 5 s.", "HSE06+SOC single point with band energies, 4 runs (32 atoms, 16 k-points, light settings): from 76 s (bands at 9 k-points) to 88 s (bands at 12 k-points) on 32 vCPUs (AMD EPYC), summing to 5.5 min.", "HSE06+SOC single point with band energies, 6 runs (32 atoms, 16 k-points, light settings): from 3.3 min (bands at 10 k-points) to 17 min (bands at 62 k-points) on 32 vCPUs (Intel Xeon), summing to 68 min.", "BoltzTraP2, band interpolation and Boltzmann transport, 3 runs (32 atoms, 14 bands): from 28 s to 30 s (both of those: 265 irreducible k-points) on 4 vCPUs (Intel Xeon), summing to 86 s.", "BoltzTraP2, band interpolation and search for valleys (32 atoms, 14 bands, 78 irreducible k-points): 3 s on 4 vCPUs (Intel Xeon).", "Together these used 40 vCPU-hours."]}}